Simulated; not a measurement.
{"formula": "SrBi2Ta2O9", "space_group": "Cmc2_1", "property": "Pockels effect", "method": {"name": "r²SCAN perturbation theory for χ⁽²⁾, the Raman tensors, the Born charges and the vibrations at Γ, in a clamped cell at 0 K and at low optical frequency", "program": "The DFT code, with our own scripts for combining those by Veithen, Gonze and Ghosez's formula", "known_error": "In our tests on ten bulk crystals with gaps over 1.5 eV in r²SCAN, a main entry was typically 16% from the measured one and 0.6 to 1.3 times it, but three or four times off against films of AlN and GaN, and other entries were rougher."}, "notes": ["r is in Voigt's notation, with x, y and z along a, b and c. Symmetry gives the entries that aren't listed, and all change sign in the inverted crystal.", "Each largest value is over all polarisations of the light and directions of the field. The field's sense, which isn't given, is the one that makes r positive, and its parts' signs follow that.", "A field E changes the refractive index n by −n³rE/2.", "Where a cation has a lone pair, as Pb, Bi and Sn can, r²SCAN can greatly overstate the polar distortion, as it did in PbTiO₃ and Sn₂P₂S₆.", "The tests that give the known error had no compound of Bi.", "The values leave out spin–orbit coupling."], "values": {"largest_r_pm_per_V": 19.6, "largest_n3r_pm_per_V": 235, "largest_n3r_over_the_permittivity_along_the_field_pm_per_V": 3.32, "of_the_largest_r": {"light_polarised": "at θ = 39° from z and φ = 90° from x", "field": "at θ = 37° from z and φ = 90° from x", "electrons_part_pm_per_V": 0.66, "ions_part_pm_per_V": 19.0, "clamped_permittivity_along_the_field": 71.4, "vibrations_that_give_most": [{"frequency_cm-1": 188, "part_pm_per_V": 5.21, "kinetic_energy": "76% on O and 11% on Ta"}, {"frequency_cm-1": 37, "part_pm_per_V": 2.8, "kinetic_energy": "59% on Bi and 25% on Ta"}, {"frequency_cm-1": 43, "part_pm_per_V": 2.49, "kinetic_energy": "61% on Bi and 24% on Ta"}]}, "r_pm_per_V": {"r33": 17.1, "r23": 13.4, "r42": 12.1, "r13": 2.42, "r51": -0.87}, "electrons_parts_pm_per_V": {"r33": 0.65, "r23": 0.39, "r42": 0.39, "r13": -0.06, "r51": -0.06}, "ions_parts_pm_per_V": {"r33": 16.5, "r23": 13.0, "r42": 11.7, "r13": 2.48, "r51": -0.81}, "refractive_indices_for_light_polarised": {"along a": 2.25, "along b": 2.29, "along c": 2.288}}, "measured": ["Measured on SrBi2Ta2O9 (Cmc21): refractive index 2.25 (film, at 1064 nm)."], "structure": {"cell": {"a": 25.135, "b": 5.552, "c": 5.558}, "sites": [["Sr", "4a", 0, 0.2479, 0], ["Bi", "8b", 0.1999, 0.2819, 0.0868], ["Ta", "8b", 0.0833, 0.2521, 0.497], ["O", "4a", 0, 0.2068, 0.4828], ["O", "8b", 0.0675, 0.491, 0.7453], ["O", "8b", 0.0836, 0.0133, 0.2252], ["O", "8b", 0.1567, 0.3169, 0.4772], ["O", "8b", 0.2502, 0.0203, 0.2955]], "relaxed_in": "r²SCAN", "starting_structure": "a measured one from the Crystallography Open Database"}, "ground_state": {"method": "r²SCAN", "program": "dft", "energy_above_hull_meV_per_atom": 0, "magnetic_order": "none"}, "notes_on_the_results": {"notes": ["The electrons' response keeps r²SCAN's own gap, which is about 2.9 eV on its k-mesh, though a mesh can miss the band edges. The cell is clamped, as above its acoustic resonances, so the part that a piezoelectric strain adds is left out.", "The product n³r is largest for about the same light and field as r.", "The ratio of n³r to the clamped permittivity along the field is largest for about the same light and field as r.", "The remaining notes are on the crystal's structure and ground state.", "Without spin–orbit coupling, a wide gap in r²SCAN of an oxide of Bi is typically within about 10% of the measured edge of absorption."]}, "run_times": {"this_property": ["r²SCAN DFPT Raman tensors and χ⁽²⁾ with their ground state (28 atoms, 4×4×4 k-mesh, 6×6×6 k-mesh for the field's response in a reduced basis): 58 min on 16 vCPUs (AMD EPYC).", "r²SCAN DFPT Γ-point phonons, permittivity and Born charges with their ground state (28 atoms, 48 k-points, 96-point k-mesh for the field's response in a reduced basis): 34 min on 16 vCPUs (AMD EPYC).", "Together these used 25 vCPU-hours."]}}